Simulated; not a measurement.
{"formula": "Sc2CuSb", "space_group": "Amm2", "property": "magnetic ground state among collinear orders", "method": {"name": "r²SCAN", "program": "dft", "known_error": "On metals with no moment on V to Ni or in an f shell in our tests, it told rightly whether a magnet has a net moment or is an antiferromagnet in 4 of 7, gave moments to 7 of 18 that have no magnetic order, and made weak magnets' moments several times too large. Its competing phases and elements may have used any of our builds. Put on one zero, their energies agreed within 0.13 meV per atom in nine of ten, but about one magnetic run in fifty ended in another state."}, "notes": ["The moments are spins alone, and a site's is that within a sphere whose radius is about 0.4 of its atom's shortest bond.", "A label such as Sc1 counts that element's sites, in the structure's order.", "The values with spin–orbit coupling rest on a further run, with no atom moved and the spins started along c. All the others leave it out.", "The polarisation is averaged over about 0.1 eV."], "caution": "Some of these results are doubtful; see the notes after them.", "structure": {"cell": {"a": 4, "b": 3.94, "c": 10.535}, "sites": [["Sc", "2a", 0, 0, 0], ["Sc", "2b", 0.5, 0, 0.2954], ["Cu", "2a", 0, 0, 0.7415], ["Sb", "2b", 0.5, 0, 0.5778]], "relaxed_in": "r²SCAN", "starting_structure": "a calculated one from the Alexandria database"}, "values": {"magnetic_order": "ferromagnetic", "kind_of_order_is_decided_in_this_method": false, "net_moment_μB_per_formula_unit": 0.69, "magnetisation_T": 0.097, "site_moments_μB": {"Sc1": 0.16, "Sc2": 0.17, "Cu": 0.04}, "spin_polarisation_at_fermi_level_percent": 8, "with_spin_orbit": {"sizes_of_spin_moments_μB": {"Sc": 0.17}, "net_spin_moment_μB_per_formula_unit": 0.69}, "without_it_on_the_same_k_points": {"sizes_of_spin_moments_μB": {"Sc": 0.17}, "net_spin_moment_μB_per_formula_unit": 0.69}, "list_of_orders": [{"order": "spins opposed in all of the other Sc1–Sc1 pairs at 5.62 Å (0.2 μB on only half of the Sc)", "energy_meV_per_magnetic_atom": -0.3}, {"order": "parallel spins", "energy_meV_per_magnetic_atom": 0}, {"order": "no moments", "energy_meV_per_magnetic_atom": 9.2}]}, "ground_state": {"method": "r²SCAN", "program": "dft", "energy_above_hull_meV_per_atom": 88}, "notes_on_the_results": {"notes": ["By their coarse meshes of k-points, the list's energies can be several meV off.", "The magnetic order is undecided, since the lowest states are too close to rank with confidence. One of them has opposed spins and no net moment, and the values are for another. DFT often gives a metal weak moments that the real one lacks, so this one's may not be real.", "This is the lowest state found from ten collinear starts. The list's distances and energies, per Sc, are from rougher runs with fewer k-points, on the structure relaxed from parallel spins. With the full k-points, and relaxed only where that promised a gain, the best other state lies 0.5 meV per Sc higher."]}}